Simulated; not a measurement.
{"fragment": "Ti", "formula": "Ti", "face": "C54-TiSi₂(131)", "about": "Part of a network of reactions for the thermal atomic layer deposition of TiSi2 on itself. The slab was cut from the crystal at rev-vdW-DF2's lattice (a = 4.805, b = 8.267, c = 8.541 Å), and is 7.5 Å thick, with its lowest 50% of atoms held and Si and Ti outermost. In rev-vdW-DF2 its surface energy is 10% above that of the lowest face that was tried, (111), at chemical potentials midway between those of the film's equilibria with its two neighbouring solids. In rev-vdW-DF2's tests of this slab with Cl, CO and an adatom, a finer k-mesh than the energies' moved an energy of adsorption by up to 0.01 eV (0.8%), a wider cell (where the site was the same) by 0.008 eV (0.5%), and more held layers by 0.01 eV (0.7%), where the percentages are of those energies' mean size. By rev-vdW-DF2's static energies this ending would take up more Si even at the film's Si-poor limit, so a lone fragment here binds to a face that would probably be partly covered. The film is taken to be this form of the crystal, though it may grow in another, or be amorphous.", "method": "Plane-wave PAW DFT. rev-vdW-DF2 made the structures and vibrations, from starts that learned potentials proposed, and r²SCAN+rVV10, optB88-vdW and RPBE are single points on those structures. optB88-vdW is close kin to rev-vdW-DF2, so their agreement shows little, and RPBE has no dispersion, so it binds large fragments too weakly. A star marks what is adsorbed. Each fragment is alone in its cell on a clean face, where a film that grows is crowded and rough. Energies are electronic, with no zero-point energy unless they say so. The slab is Ti24Si48, with its lowest 36 atoms held, in a cell of 1.11 nm² by 22.5 Å, with a dipole correction. Its k-mesh is 2×2 shifted for structures and 3×3 shifted for energies, which are extrapolated from a Gaussian smearing of 0.2 eV. Each energy had a search for lower electronic states. rev-vdW-DF2's also tested for a magnet, and the other methods have spin only where it found one. Free molecules and solids were relaxed in rev-vdW-DF2 too, in cells and meshes of their own, and each method has one cutoff for them and the slab. Atoms count as bonded within 1.22 times the sum of their covalent radii plus 0.1 Å, and hollows of different stacking aren't told apart. Wavenumbers are with the slab held still, so by the reduced mass the stretch of a bond to one of its atoms is too low, by up to about half where that atom is much the lighter.", "search": "The learned potential PET-MAD relaxed 32 starts, which were made by docking it at random sites. Another learned potential relaxed 48 more starts. DFT relaxed 3 of the proposed structures.", "known_errors": ["Against 9 binding energies of H, O and small molecules on Ru, Rh and Ir, derived from measurements, the mean absolute error was 0.33 eV (29% of the mean size) in rev-vdW-DF2, 0.49 (43%) in r²SCAN+rVV10, 0.33 (29%) in optB88-vdW and 0.29 (25%) in RPBE. In rev-vdW-DF2, all of them were too strong. RPBE's error is mostly that of NH₃ and two alkanes, which it binds too weakly or not at all. In rev-vdW-DF2, 7 differences between them of over 0.2 eV (0.61 on average) were 25% off, and 100% had the right sign. So rev-vdW-DF2 missed our pass mark (0.2 eV and 25%, with differences under 50% off and 85% right in sign). Trends between faces are barely tested. No measured case had a halogen, a precursor or a large ligand, or was on Mo or a compound.", "A random 75 early fragments were searched again, about three times as hard and from another seed. In rev-vdW-DF2 that found a state over 0.1 eV lower (3% of a mean formation energy) in 6 of them, by at most 0.8 eV. The larger ones among them had had about 50 to 65 starts on PET-MAD, where later ones have 112."], "formation_energy_eV": {"reaction": "Ti(solid) → Ti*", "rev-vdW-DF2": 0.28, "r²SCAN+rVV10": 0.21, "optB88-vdW": 0.27, "RPBE": 0.27, "range": "0.07 eV, 27% of their mean size (0.07 eV without RPBE)", "signs": "agree"}, "in_rev-vdW-DF2": {"bonded": "Ti to 4 Si and 1 Ti", "bonds_to_the_slab_Å": {"Ti1–Si(s)": [2.36, 2.44, 2.52, 2.94], "Ti1–Ti(s)": [2.76]}, "bader_charge_e": 0.92, "work_function_eV": {"clean": 4.38, "with_it": 3.99}, "d_band_centre_of_the_bonded_atoms_when_clean_eV": 1.23, "largest_move_of_a_slab_atom_Å": 0.4, "wavenumbers_cm-1": "161 205 261", "poses_and_their_eV_above_it_on_the_structures_mesh": [["Ti to 4 Si and 1 Ti", 0.0], ["Ti to 3 Si and 2 Ti", 0.4]], "structure_Å": "Ti1 0.00 0.00 1.09; Ti(s) -2.13 0.04 -0.66; Si(s) 0.42 -1.27 -0.86; Si(s) -1.53 -2.35 0.22; Si(s) 2.18 0.75 0.08; Si(s) -0.77 2.07 0.06"}, "run_times": ["a search for a fragment's poses with the learned potential PET-MAD (73 atoms): 58 s on 16 vCPUs (Intel Xeon).", "relaxations with a learned potential, and not DFT (73 atoms): 5 s on one shared H100.", "rev-vdW-DF2 relaxation of a slab, 4 runs (72 to 73 atoms): 31 to 79 s each on 16 vCPUs (AMD EPYC).", "rev-vdW-DF2 single point on a slab, with a search for lower electronic states, 3 runs (72 to 73 atoms): 17 to 371 s each on 16 vCPUs (AMD EPYC, Intel Xeon).", "r²SCAN+rVV10 single point on a slab, with a search for lower electronic states, 2 runs (72 to 73 atoms): 87 to 97 s each on 16 vCPUs (AMD EPYC).", "optB88-vdW single point on a slab, with a search for lower electronic states, 2 runs (72 to 73 atoms): 26 to 41 s each on 16 vCPUs (AMD EPYC).", "RPBE single point on a slab, with a search for lower electronic states, 2 runs (72 to 73 atoms): 15 to 38 s each on 16 vCPUs (AMD EPYC, Intel Xeon).", "rev-vdW-DF2 force constants of an adsorbate by finite differences in the DFT code (73 atoms): 209 s on 16 vCPUs (Intel Xeon)."]}